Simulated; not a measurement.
{"formula": "CaCrNb2N4", "space_group": "Cmcm", "property": "orbital make-up of the electronic states", "method": {"name": "r²SCAN, with Löwdin's projections of the states", "program": "our DFT code", "known_error": "In our tests on 61 crystals, our DFT code and VASP agreed within 0.05 eV on a centre and 1 point on a share nine times in ten, but another choice of orbitals often changes a share by 10 to 60% of itself, and typically moves a centre by 0.1 eV, or by 0.3 for an early metal's d and 0.7 for a metal's p."}, "notes": ["Our DFT code projects the states on free atoms' orbitals, made orthogonal by Löwdin's method, and our own script averages over energy, so counts and shares are approximate.", "A shell's centre is the mean energy of the middle 80% of its filled states, over all its element's atoms, and its marks are the means around their 10% and 90% points. Its count includes its share of the bonds, so a formally empty shell has one too.", "What a shell has below the lowest energy that is counted, as in the 2s bands of N, O and F, is left out, so its count can be short.", "Energies are from the Fermi level, and states are counted down to −12 eV. A shell may have gaps between its marks, so its centre is a mean and needn't be a level. Weight in a distant band can pull a mark far out, and the centre too.", "Densities of states are of both spins, and are converged to about 5%, except beside narrow peaks and in dips. Those at the Fermi level are averaged over about 0.1 eV, so beside a steep edge they take in its tail.", "The rest of the states lies in shells that aren't named, such as most elements' outer s, or in no orbital, as between the atoms. Most metals' empty p shells aren't projected on, so their neighbours' counts and shares take in part of that weight.", "The empty d shell of Ca is projected on for the shares, and not for the counts.", "The d shell of Ca is wide enough to take in part of the neighbours' states, so its weight at the Fermi level can be too high.", "The remaining notes are on the crystal's structure and ground state.", "r²SCAN can give a metal moments that are too large, or that the real one lacks, and can choose the wrong order."], "caution": "The crystal's structure or ground state is in some doubt; see the notes after the results.", "structure": {"cell": {"a": 3.132, "b": 10.771, "c": 10.852}, "sites": [["Ca", "4c", 0, 0.1047, 0.25], ["Cr", "4c", 0, 0.8393, 0.25], ["Nb", "8f", 0, 0.3691, 0.0431], ["N", "4a", 0, 0, 0], ["N", "4c", 0, 0.4343, 0.25], ["N", "8f", 0, 0.2694, 0.6157]], "relaxed_in": "r²SCAN", "starting_structure": "a calculated one from the Alexandria database"}, "values": {"filled_shells": {"Cr 3d": {"electrons_per_atom": 4.6, "centre_eV": -3.54, "lower_mark_eV": -6.6, "upper_mark_eV": -0.6}, "Nb 4d": {"electrons_per_atom": 3.4, "centre_eV": -4.27, "lower_mark_eV": -6.9, "upper_mark_eV": -0.8}, "N 2p": {"electrons_per_atom": 4.2, "centre_eV": -5.3, "lower_mark_eV": -6.9, "upper_mark_eV": -3.0}}, "states_at_the_fermi_level_per_eV_per_atom": 0.28, "mean_states_per_eV_per_atom_in_ranges_from_the_fermi_level": {"−1.5 to 0 eV": 0.34, "−0.3 to 0 eV": 0.23, "0 to 0.3 eV": 0.37, "0 to 1.5 eV": 0.49}, "shares_at_the_fermi_level_percent": {"Cr 3d": 35, "Nb 4d": 35, "N 2p": 21, "Ca 3d": 5, "the rest": 4}, "states_at_the_fermi_level_per_eV_per_atom_of_its_element": {"Ca 3d": 0.1, "Cr 3d": 0.78, "Nb 4d": 0.39, "N 2p": 0.12}}, "ground_state": {"method": "r²SCAN", "program": "our DFT code", "energy_above_hull_meV_per_atom": 117, "magnetic_order": "antiferromagnetic"}, "notes_on_the_results": {"notes": ["Within 1.5 eV of the Fermi level the density of states, per eV and atom and averaged over about 0.1 eV, is highest (0.68) at +1.05 eV. Within 1.5 eV of the Fermi level it is lowest (0.23) at −0.15 eV.", "The remaining notes are on the crystal's structure and ground state.", "Without a U, r²SCAN may turn an insulating nitride with moments into a metal: in our tests HSE06 opened a gap of over 0.3 eV in 12 of 40 such metals."]}, "run_times": {"this_property": ["Our DFT code, r²SCAN single point with density of states, 2 runs (32 atoms, 176 k-points, 756-point k-mesh for the density of states, spin-polarised): 2.9 to 4.5 min each on 16 vCPUs (Intel Xeon).", "Of these, the runs added for the analysis of the shells (methods run: r²SCAN) used 72 vCPU-minutes.", "Of these, the runs added for the analysis of the Fermi level (methods run: r²SCAN) used 46 vCPU-minutes.", "A calculation may also rest on runs that weren't added for it."]}}